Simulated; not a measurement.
{"formula": "NiMn2O6", "space_group": "P-31m", "property": "lattice thermal conductivity", "of": {"temperature_K": 600}, "method": {"name": "the phonons' Boltzmann equation with three-phonon, four-phonon and isotope scattering but none by electrons or spins, and wave-like tunnelling between branches, on forces from r²SCAN+U", "program": "The DFT code, phono3py 4.13 and FourPhonon 1.3, with our own scripts for the force constants", "known_error": "In our test on six metals, against the lattice's part in published calculations that have the electrons' scattering, three came within 15% and three were about 2 to 4 times too high, and four carbides and nitrides that we checked for their high values were 4 to 9 times too high."}, "notes": ["The crystal is taken as perfectly ordered, and any mixing of its elements on one kind of site, as in a solid solution, would usually lower the conductivity, and greatly if their masses differ widely.", "The conductivity is a mean over directions, for the perfect lattice as it is at 0 K, whether or not that survives to this temperature.", "The force constants were fitted to the forces in 100 randomly displaced supercells, without the long-range forces of Born charges, which need a gap.", "The forces are those of the ferrimagnetic state that was calculated, at 0 K. Heat that the spins carry is left out, and so is their scattering of phonons. That scattering would lower the lattice's part, above all where the spins are disordered.", "The strongest bonds set the cubic forces' share, which says little of a loosely held atom.", "The carriers' medians are weighted by the heat that each mode carries, and that of the free path needn't be the product of the other two. These medians follow whichever modes still carry the heat, so more scattering can raise them.", "Branches are counted from the lowest at each wavevector.", "The phonons' mesh has 1,331 wavevectors, and a listed mode's share of the heat is that of all its equivalent wavevectors together. The modes nearest Γ also stand for the longer waves that the mesh misses, so their shares, and those of the lowest frequencies, depend on the mesh.", "Tunnelling between branches is in the conductivity, and is left out of the shares of the heat and of the medians.", "The heat capacity and the diffusivity too are the vibrations' alone.", "The supercells' electrons are smeared by 0.2 eV, which weakens any anomaly that comes from the Fermi surface.", "Wavevectors q are in the reciprocal axes of the conventional cell.", "The remaining notes are on the crystal's structure and ground state.", "r²SCAN+U can choose the wrong magnetic order, or give one to a crystal that really has none."], "caution": "Some of these results are doubtful; see the notes after them.", "structure": {"cell": {"a": 4.875, "c": 4.136}, "sites": [["Ni", "1a", 0, 0, 0], ["Mn", "2d", "1/3", "2/3", 0.5], ["O", "6k", 0.3525, 0, 0.257]], "relaxed_in": "r²SCAN+U (U = 2.4 eV on Ni and 1.7 eV on Mn)", "starting_structure": "a calculated one from the Open Quantum Materials Database"}, "values": {"conductivity_W_per_m_K": 6.7, "conductivity_by_axis_W_per_m_K": {"a": 7.7, "b": 7.7, "c": 4.6}, "isotopically_pure_conductivity_W_per_m_K": 6.7, "conductivity_in_100_nm_grains_W_per_m_K": 5.3, "conductivity_by_axis_within_one_100_nm_grain_W_per_m_K": {"a": 6.0, "b": 6.0, "c": 3.8}, "frequency_below_which_heat_is_carried_in_100_nm_grains_cm-1": {"50%": 129, "90%": 306}, "percent_of_heat_by_the_lowest_three_branches_in_100_nm_grains": 73, "lattice_thermal_diffusivity_mm2_per_s": 1.7, "isochoric_heat_capacity_MJ_per_m3_K": 4.03, "heat_carriers": {"median_free_path_nm": 14, "median_speed_km_per_s": 3.8, "median_lifetime_ps": 3.2, "percent_of_heat_capacity_that_carries_half_the_heat": 1.3}, "frequency_below_which_heat_is_carried_cm-1": {"50%": 112, "90%": 258}, "percent_of_heat_by_frequency_cm-1": {"0 to 50": 14, "50 to 100": 30, "100 to 150": 23, "150 to 200": 15, "200 to 250": 7, "250 to 300": 3, "300 to 350": 3, "350 to 400": 2, "over 400": 3}, "percent_of_heat_by_branch": {"1": 21, "2": 24, "3": 33, "4": 3, "5": 1, "6": 2, "7 to 27": 16}, "modes_that_carry_the_most_heat": [{"branch": 3, "at": "q = (1/11, 0, 0)", "equivalent_wavevectors": 6, "frequency_cm-1": 58, "speed_km_per_s": 8.0, "lifetime_ps": 20, "percent_of_heat": 7.7}, {"branch": 1, "at": "q = (1/11, 0, 1/11)", "equivalent_wavevectors": 12, "frequency_cm-1": 40, "speed_km_per_s": 3.9, "lifetime_ps": 23, "percent_of_heat": 3.8}, {"branch": 2, "at": "q = (1/11, 0, 0)", "equivalent_wavevectors": 6, "frequency_cm-1": 33, "speed_km_per_s": 4.6, "lifetime_ps": 29, "percent_of_heat": 3.7}, {"branch": 3, "at": "q = (1/11, 0, 1/11)", "equivalent_wavevectors": 12, "frequency_cm-1": 74, "speed_km_per_s": 7.1, "lifetime_ps": 5.7, "percent_of_heat": 3.1}, {"branch": 3, "at": "q = (0, 0, 1/11)", "equivalent_wavevectors": 2, "frequency_cm-1": 48, "speed_km_per_s": 6.3, "lifetime_ps": 25, "percent_of_heat": 2.4}, {"branch": 3, "at": "q = (1/11, 1/11, 0)", "equivalent_wavevectors": 6, "frequency_cm-1": 99, "speed_km_per_s": 7.6, "lifetime_ps": 7.4, "percent_of_heat": 2.0}, {"branch": 2, "at": "q = (1/11, 0, 1/11)", "equivalent_wavevectors": 12, "frequency_cm-1": 43, "speed_km_per_s": 4.2, "lifetime_ps": 8.8, "percent_of_heat": 1.7}, {"branch": 3, "at": "q = (2/11, 0, 0)", "equivalent_wavevectors": 6, "frequency_cm-1": 114, "speed_km_per_s": 7.5, "lifetime_ps": 5.6, "percent_of_heat": 1.4}], "heat_capacity_weighted_anharmonic_linewidth_percent_of_frequency": 2.5, "cubic_forces_at_classical_thermal_displacements_percent_of_harmonic": 20, "four_phonon_percent_of_heat_carrying_phonons_scattering": 7, "tunnelling_percent_of_conductivity": 6}, "ground_state": {"method": "r²SCAN+U", "program": "dft", "energy_above_hull_meV_per_atom": 139, "magnetic_order": "ferrimagnetic"}, "notes_on_the_results": {"notes": ["In r²SCAN+U the crystal has no gap, or one of under 0.1 eV. Heat that electrons carry, which is most of a good metal's, is left out, and so is their scattering of phonons. In our test, InAs, InSb and black phosphorus, whose calculated gaps are under 0.1 eV, came within 13% of their measured conductivities. Cu, TiC and θ-TaN came within 15% of the lattice's part in published calculations that have that scattering, but W was 4 times as high. Al was about 2 to 3.5 times as high as published even without it. TiN, HfN, TaC and NbC, which were checked for their high values, were 4 to 9 times as high as published lattice parts.", "The conductivity would be 7% higher without four-phonon scattering, and unchanged in the relaxation-time approximation.", "Our own correction for the longest sound waves, which phono3py's mesh samples poorly, gives 10% of the conductivity.", "The grains' walls are taken to scatter every phonon. The conductivity in grains includes 0.43 W/(m K) of tunnelling, which was calculated again with the walls' scattering added to the modes' widths. The values by axis within one grain include tunnelling.", "Tunnelling isn't calculated again for the mean values without four-phonon scattering and with one isotope of each element, but is held at 0.43 W/(m K).", "By the fitted force constants, the lowest optical mode at Γ is 211 cm⁻¹, moving the atoms mostly along c, with 71% of its kinetic energy on Ni and 22% on O; and the lowest mode of the waves that double the cell, at A, is 114 cm⁻¹, moving the atoms mostly perpendicular to c, with 64% of its kinetic energy on Mn and 36% on O. A mode can be low because its atoms are heavy, so these shares needn't show which atom is held most loosely.", "A separate calculation of its harmonic spectrum, by frozen waves, found no imaginary mode at its own wavevectors.", "The remaining notes are on the crystal's structure and ground state.", "Another structure of this formula, one from the Materials Project in space group Cmce, lies 8 meV per atom below the crystal.", "The Ni and Mn ions lie on a symmetry axis and, by a rough count from the net moment, may have their d level partly filled, and no run started from a Jahn–Teller distortion that alternates from ion to ion. So r²SCAN+U could have missed a gap that needs such a distortion, or an order of the orbitals or charges.", "The crystal comes out as a metal with its U, which suits insulators: a U favours moments, and an order of charges or orbitals that would open a gap can be missed."]}, "run_times": {"this_property": ["Drawing of randomly displaced supercells: 1 s on 4 vCPUs (AMD EPYC).", "r²SCAN+U single point, 104 runs (spin-polarised): from 17 s (27 atoms, 54 k-points) to 2.7 min (45 atoms, 112 k-points) on 16 vCPUs, summing to 1.7 h.", "phono3py and FourPhonon, phonon Boltzmann transport with three-phonon scattering and randomly sampled four-phonon processes, after a fit of force constants to given forces (9 atoms, 1,331 three-phonon q-points): 4.2 min on 16 vCPUs (Intel Xeon).", "Together these used 28 vCPU-hours."]}}